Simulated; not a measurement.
{"material": "amorphous Ge₁₀Se₅₇S₃₃", "family": "selector and phase-change alloys", "design": {"base": "Se", "second": "Ge", "second_percent": 10, "third": "S", "third_percent": 33, "fourth": null, "fourth_percent": 0}, "nominal_atomic_percent": {"Ge": 10.0, "S": 33.0, "Se": 57.0}, "method": "One cell of this glass, which learned potentials quenched from the melt and DFT then relaxed. One cell's values scatter about the glass's. The melts were cooled under a load, which was chosen to bring six trial glasses near their measured densities. So fast a quench leaves more disorder than a real glass has, and the composition may really crystallise or unmix. VASP then calculated the cells in r²SCAN+rVV10 at one k-point, without spin. A cell counts as relaxed if no force is over 0.15 eV/Å. A learned potential proposes how the ions follow a strain or a field, and directions in which it slides are pinned. That can leave one cell's modulus a fifth too high. The moduli are Voigt's averages, an upper bound. Neighbours are counted within 0.4 Å of the sum of their covalent radii but not across four-membered rings, and their means are over the atoms. The mean bond length averages each kind of bond's median. The formation energy is from the elements' crystals and molecules, whose runs had their own cutoff and k-meshes, with no correction. The electrons' responses are plain r²SCAN's. The spectrum is of independent electrons on a finer mesh, with the empty bands raised by HSE06's shift. Tauc's line is fitted where α is 100,000 to 400,000 per cm. The index is at 1550 nm, from that spectrum alone. The index leaves out the defects' absorption, below the Tauc gap or under 0.25 eV in r²SCAN. A nearly gapless cell's index can be a fifth from the others'.", "check_against_measurements": {"summary": "Against measurements on chalcogenide films and glasses, this method's mean error, and its root-mean-square error in a change, were: density 3% low and 4% (32 cases, and 1 with no value); Young's modulus 14% low and 20% (32 cases); index 7% high and 11% (18 cases); dielectric constant κ 4% high and 24% (8 cases, and 2 with no value); Tauc gap 22% low and 29% (27 cases). Over amorphous materials of all sorts, they were 1% high and 2% for 50 bond lengths, and 1% high and 13% for 53 coordination numbers. Between like materials the Tauc gap did no better than predicting no change. There were too few cases to judge dielectric constant κ. No formation energy or thermal conductivity was compared.", "properties": {"density": {"bar": "met", "least_change_taken_as_resolved": "10%"}, "Young's modulus": {"bar": "missed, with an error in a change of 20%, against a bar of 13% and 44% for predicting no change", "least_change_taken_as_resolved": "22%"}, "refractive index": {"bar": "missed, with an error in a change of 11%, against a bar of 3.5% and 22% for predicting no change", "least_change_taken_as_resolved": "13%"}, "mean bond length": {"bar": "missed, with an error in a change of 2.7% among films, against a bar of 2% and 22% for predicting no change", "least_change_taken_as_resolved": "4%"}, "mean coordination number": {"bar": "missed, with an error in a change of 13% (15% among films), against a bar of 10% and 69% for predicting no change", "least_change_taken_as_resolved": "17%"}}, "failed": {"Tauc gap, between like materials": "an error in a change of 29%, against a bar of 9% and 24% for predicting no change"}}, "atoms_in_the_cell": {"Ge": 10, "S": 33, "Se": 57}, "density_g_per_cm3": 3.559, "youngs_modulus_gpa": 13.034, "mean_coordination": 2.22, "mean_bond_length_angstrom": 2.28, "formation_energy_ev_per_atom": -0.002, "bulk_modulus_gpa": 10.803, "shear_modulus_gpa": 5.017, "failures": [], "structure_from_the_learned_potential": {"cubic_cell_side_angstrom": 14.292, "positions_angstrom": {"Ge": [[12.991, 7.731, 14.038], [1.007, 6.569, 1.126], [3.545, 2.037, 9.228], [3.951, 6.878, 3.256], [4.924, 3.527, 3.138], [2.686, 0.717, 12.696], [6.104, 5.459, 5.941], [13.566, 8.462, 5.572], [4.371, 1.204, 1.431], [5.959, 0.105, 7.34]], "S": [[13.273, 2.773, 1.941], [11.581, 1.693, 10.237], [3.472, 10.782, 7.361], [11.41, 5.02, 9.451], [12.534, 6.62, 4.844], [11.33, 13.543, 2.791], [11.774, 12.745, 8.43], [11.386, 11.94, 1.675], [8.276, 5.488, 5.324], [1.951, 13.038, 13.516], [13.91, 2.092, 5.136], [0.308, 9.9, 9.695], [2.424, 5.442, 14.112], [5.463, 5.53, 2.32], [9.503, 4.388, 0.441], [1.516, 11.38, 10.401], [2.18, 2.09, 7.467], [5.704, 1.864, 8.68], [12.361, 9.706, 6.985], [0.635, 8.661, 0.372], [1.133, 2.253, 13.237], [2.989, 2.717, 2.338], [4.654, 1.321, 13.521], [13.585, 13.218, 7.628], [9.243, 13.533, 6.126], [1.732, 13.646, 1.167], [3.494, 4.019, 10.301], [8.923, 9.74, 8.642], [10.043, 8.416, 9.7], [13.189, 5.825, 0.861], [6.283, 1.989, 2.243], [3.46, 9.948, 4.119], [7.482, 14.207, 11.737]], "Se": [[4.987, 3.416, 5.489], [3.714, 13.31, 2.115], [11.629, 12.727, 13.792], [10.939, 8.849, 0.132], [1.699, 6.105, 3.359], [9.152, 0.15, 2.699], [12.168, 2.564, 3.896], [4.074, 9.005, 2.165], [6.283, 5.861, 8.234], [7.8, 10.6, 3.736], [10.113, 4.785, 2.442], [8.631, 3.751, 4.025], [13.66, 6.4, 8.321], [7.132, 8.822, 13.984], [13.18, 0.099, 13.916], [2.749, 12.955, 7.237], [12.899, 7.374, 11.697], [8.664, 5.383, 8.673], [3.559, 10.664, 10.823], [7.375, 9.677, 11.867], [8.913, 9.017, 6.552], [13.679, 1.025, 10.32], [8.67, 6.868, 10.479], [12.008, 2.094, 0.317], [8.808, 3.236, 11.536], [14.135, 9.491, 3.532], [11.758, 5.986, 6.844], [7.829, 0.9, 6.04], [4.221, 13.907, 5.748], [8.585, 8.454, 2.992], [6.698, 11.718, 2.047], [1.563, 11.025, 3.952], [5.595, 10.937, 6.916], [10.323, 0.045, 7.991], [10.703, 10.297, 5.679], [9.211, 11.101, 12.379], [0.989, 7.546, 6.9], [0.401, 0.131, 4.545], [4.448, 7.949, 12.915], [10.824, 8.677, 2.516], [6.39, 12.377, 8.563], [3.658, 10.146, 13.114], [2.759, 5.21, 8.605], [0.877, 3.902, 7.999], [12.909, 9.652, 11.103], [8.252, 13.21, 1.009], [4.707, 7.322, 5.467], [2.522, 6.665, 12.309], [9.009, 12.859, 10.882], [8.104, 6.343, 14.084], [0.439, 2.894, 11.242], [8.476, 1.429, 12.989], [6.676, 4.197, 11.393], [6.261, 4.995, 13.568], [2.919, 0.109, 10.456], [11.529, 3.073, 8.479], [13.204, 12.87, 5.443]]}}, "structure_relaxed_by_dft": {"cubic_cell_side_angstrom": 14.314, "positions_angstrom": {"Ge": [[13.114, 7.707, 14.04], [1.197, 6.628, 1.098], [3.609, 1.935, 9.254], [4.079, 6.818, 3.231], [4.847, 3.47, 3.244], [2.845, 0.611, 12.72], [6.124, 5.47, 6.038], [13.47, 8.443, 5.513], [4.308, 1.064, 1.61], [6.097, 0.269, 7.173]], "S": [[12.388, 3.319, 2.857], [11.526, 1.675, 10.442], [3.588, 11.004, 7.047], [11.303, 5.023, 9.723], [12.401, 6.56, 4.929], [11.086, 13.098, 3.017], [11.858, 12.747, 8.437], [11.336, 12.033, 1.394], [8.333, 5.125, 5.518], [1.889, 13.029, 13.516], [13.54, 1.881, 5.629], [0.281, 9.95, 9.597], [2.792, 5.608, 14.228], [5.537, 5.383, 2.309], [9.329, 5.129, 0.25], [1.571, 11.409, 10.233], [2.134, 1.933, 7.567], [5.746, 1.993, 8.529], [12.318, 9.766, 6.919], [0.744, 8.688, 0.284], [1.45, 2.327, 13.066], [2.938, 2.674, 2.342], [4.791, 1.028, 13.751], [13.694, 13.15, 7.672], [9.374, 13.688, 6.087], [1.62, 13.669, 1.125], [3.476, 3.912, 10.346], [8.651, 9.811, 8.514], [9.874, 8.683, 9.675], [13.451, 5.77, 0.779], [6.191, 1.798, 2.558], [3.422, 9.854, 3.832], [7.767, 14.071, 11.862]], "Se": [[4.734, 3.578, 5.573], [3.49, 13.244, 2.275], [11.494, 13.491, 13.924], [11.004, 8.733, 0.134], [1.796, 6.126, 3.354], [8.861, 13.889, 2.968], [11.598, 2.348, 4.703], [4.087, 8.837, 1.932], [6.329, 5.973, 8.279], [7.596, 10.345, 3.696], [9.743, 5.59, 2.335], [8.63, 3.927, 3.728], [13.803, 6.539, 8.309], [7.404, 9.324, 0.124], [12.952, 0.841, 0.204], [2.945, 13.177, 6.909], [12.792, 7.541, 11.68], [8.91, 5.366, 8.98], [3.637, 10.657, 10.329], [7.589, 10.319, 12.403], [8.869, 8.978, 6.459], [13.533, 0.754, 10.534], [8.689, 7.055, 10.577], [11.457, 2.496, 1.092], [8.785, 3.129, 11.414], [14.017, 9.388, 3.421], [11.805, 5.978, 6.982], [8.079, 1.135, 6.09], [4.488, 14.133, 5.453], [8.616, 8.232, 3.018], [6.643, 11.136, 1.683], [1.504, 10.883, 3.702], [5.76, 11.079, 6.812], [10.476, 0.091, 7.977], [10.62, 10.358, 5.659], [9.844, 11.193, 12.423], [0.962, 7.523, 6.753], [0.199, 0.222, 4.616], [4.649, 7.739, 12.102], [10.804, 8.954, 2.506], [6.471, 12.6, 8.45], [4.094, 9.974, 12.542], [3.015, 5.072, 8.522], [1.029, 3.904, 7.963], [12.953, 9.817, 11.065], [8.082, 13.122, 1.017], [4.948, 7.433, 5.35], [2.671, 6.514, 12.231], [9.31, 12.856, 10.854], [7.514, 6.18, 13.828], [0.646, 2.549, 11.009], [8.697, 1.403, 13.0], [6.505, 3.779, 11.321], [6.059, 4.35, 13.532], [3.453, 14.262, 10.551], [11.696, 3.134, 8.727], [13.462, 12.621, 5.516]]}}, "run_times": ["melt and quench on a learned NEP in LAMMPS, and an anneal on PET-MAD-S 1.6, 6 runs (100 atoms): 660 to 834 s each on 4 vCPUs (Intel Xeon).", "r²SCAN+rVV10 relaxation in VASP, 6 runs (100 atoms): 384 to 5,780 s each on 16 vCPUs (AMD EPYC, Intel Xeon).", "r²SCAN response to a field in VASP, 3 runs (100 atoms): 1,317 to 2,269 s each on 16 vCPUs (AMD EPYC, Intel Xeon).", "r²SCAN+rVV10 force constants in VASP, 3 runs (100 atoms): 550 to 756 s each on 16 vCPUs (AMD EPYC, Intel Xeon).", "r²SCAN+rVV10 elastic constants in VASP, 6 runs (100 atoms): 978 to 1,594 s each on 16 vCPUs (AMD EPYC).", "HSE06 levels in VASP, 4 runs (100 atoms): 236 to 313 s each on 16 vCPUs (AMD EPYC, Intel Xeon).", "r²SCAN optical spectrum in VASP, 4 runs (100 atoms): 496 to 1,413 s each on 16 vCPUs (AMD EPYC, Intel Xeon).", "r²SCAN response to a field in VASP, with no result: 3,800 s on 16 vCPUs (Intel Xeon)."]}